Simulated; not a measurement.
{"formula": "ZrRh4Zn2Si", "space_group": "P4/mmm", "property": "Bader charges", "method": {"name": "r²SCAN, with Bader's analysis of the density", "program": "our DFT code", "known_error": "In our tests on over 100 crystals, our DFT code's and VASP's mean charges of an element differed by 0.01 e in the median, and by about 0.3 e at most, in perchlorates, where our DFT code's match a calculation with all the electrons."}, "notes": ["Sites are numbered by element in the order of the structure's list, and are given only where an element's atoms differ by 0.05 e or more.", "A Bader charge is not an oxidation state: in a salt it's usually smaller, and in an alloy it also counts how the atoms share the space.", "Our own script averages the atoms' charges, and gives any maximum of the density on a bond between two like atoms of a non-metal or metalloid to those atoms.", "Electrons between the atoms, as in an electride, count as an atom's unless the density has a maximum there."], "values": {"mean_charges_e": {"Zr": 1.72, "Rh": -0.78, "Zn": 0.35, "Si": 0.69}, "charges_of_unlike_sites_e": {"Zn1": 0.52, "Zn2": 0.19}, "mean_basin_volumes_Å3": {"Zr": 12.1, "Rh": 16.8, "Zn": 11.0, "Si": 10.9}}, "structure": {"cell": {"a": 4.18, "c": 6.424}, "sites": [["Zr", "1a", 0, 0, 0], ["Rh", "4i", 0, 0.5, 0.2736], ["Zn", "1b", 0, 0, 0.5], ["Zn", "1c", 0.5, 0.5, 0], ["Si", "1d", 0.5, 0.5, 0.5]], "relaxed_in": "r²SCAN", "starting_structure": "a calculated one from the Open Quantum Materials Database"}, "ground_state": {"method": "r²SCAN", "program": "our DFT code", "energy_above_hull_meV_per_atom": 0, "magnetic_order": "none"}, "run_times": {"this_property": ["Our DFT code, r²SCAN single point with Bader charges (8 atoms, 810 k-points): 22 s on 4 vCPUs (AMD EPYC)."]}}